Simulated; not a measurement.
{"formula": "NaFe2Cl8", "space_group": "C2/m", "property": "orbital make-up of the electronic states", "method": {"name": "r²SCAN+U+rVV10 (U = 2.5 eV on Fe), with Löwdin's projections of the states", "program": "our DFT code", "known_error": "In our tests on eleven compounds of Cr to Ni, VASP's U, which acts on other orbitals than our DFT code's, gave the d states 1 to 9 points more of the valence edge, in one made the lowest empty state another band's, and moved the d states' centre up by up to 0.4 eV and the anion's p down by up to 0.6 in the five where those were compared, while another choice of orbitals often changes a share by 10 to 60% of itself."}, "notes": ["Our DFT code projects the states on free atoms' orbitals, made orthogonal by Löwdin's method, and our own script averages over energy, so counts and shares are approximate.", "A shell's centre is the mean energy of the middle 80% of its filled states, over all its element's atoms, and its marks are the means around their 10% and 90% points. Its count includes its share of the bonds, so a formally empty shell has one too.", "Energies are from the valence-band top, and states are counted down to −12 eV, or −17 for Cl 3p. A shell may have gaps between its marks, so its centre is a mean and needn't be a level. Weight in a distant band can pull a mark far out, and the centre too.", "The U lowers the filled states of the shell that it acts on and raises the empty ones, so these figures depend on its size.", "The shares of the highest filled and the lowest empty state are means over any states that are degenerate with them. Those within 0.3 eV can differ, since a flatter band nearby can outweigh that state.", "The rest of the states lies in shells that aren't named, such as most elements' outer s, or in no orbital, as between the atoms. Most metals' empty p shells aren't projected on, so their neighbours' counts and shares take in part of that weight.", "The remaining notes are on the crystal's structure and ground state.", "In our tests on five chlorides and bromides, the gap in r²SCAN with a U was up to 1.5 eV too narrow.", "r²SCAN+U+rVV10 can choose the wrong magnetic order, or give one to a crystal that really has none."], "caution": "The crystal's structure or ground state is in some doubt; see the notes after the results.", "structure": {"cell": {"a": 10.475, "b": 9.914, "c": 6.125, "beta": 100.83}, "sites": [["Na", "2a", 0, 0, 0], ["Fe", "4i", 0.227, 0, 0.659], ["Cl", "4i", 0.2305, 0, 0.3042], ["Cl", "4i", 0.4414, 0, 0.7938], ["Cl", "8j", 0.1283, 0.177, 0.762]], "relaxed_in": "r²SCAN+U+rVV10 (U = 2.5 eV on Fe)", "starting_structure": "a calculated one from the Alexandria database"}, "values": {"filled_shells": {"Fe 3d": {"electrons_per_atom": 5.8, "centre_eV": -5.21, "lower_mark_eV": -6.0, "upper_mark_eV": -1.4}, "Cl 3p": {"electrons_per_atom": 5.5, "centre_eV": -1.51, "lower_mark_eV": -3.4, "upper_mark_eV": -0.4}}, "shares_within_0.3_eV_of_the_valence_band_top_percent": {"Cl 3p": 94, "Fe 3d": 5, "the rest": 1}, "shares_within_0.3_eV_of_the_conduction_band_bottom_percent": {"Cl 3p": 93, "Fe 3d": 4, "the rest": 3}, "shares_of_the_highest_filled_state_percent": {"Cl 3p": 93, "Fe 3d": 6}, "shares_of_the_lowest_empty_state_percent": {"Cl 3p": 93, "Fe 3d": 4, "the rest": 3}}, "ground_state": {"method": "r²SCAN+U+rVV10", "program": "our DFT code", "energy_above_hull_meV_per_atom": 111, "magnetic_order": "antiferromagnetic"}, "notes_on_the_results": {"notes": ["The remaining notes are on the crystal's structure and ground state.", "The crystal's relaxation moved far from the starting structure."]}, "run_times": {"this_property": ["Our DFT code, r²SCAN+U+rVV10 single point with density of states (22 atoms, 4×4×4 k-mesh, 8×8×8 k-mesh for the density of states, spin-polarised): 3.9 min on 16 vCPUs (Intel Xeon)."]}}